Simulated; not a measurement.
{"formula": "Ca3YRhO6", "space_group": "R-3c", "property": "dielectric response", "method": {"name": "r²SCAN perturbation theory, at 0 K", "program": "dft", "known_error": "In our tests against measurements, in r²SCAN, electronic permittivities under 5, in transition metals' compounds, were typically 10% off (4 crystals), and static ones under 20 were 4% off (85, mostly measured at room temperature)."}, "notes": ["The indices and the reflectance, at normal incidence, hold well below the gap and above the vibrations, and the polarisability is by Clausius and Mossotti's relation. A single permittivity is a mean over directions, and the single index and the reflectance follow from the mean electronic permittivity. The principal indices are listed lowest first, and the birefringence is their spread.", "Tensors have x along a and y in the plane of a and b, and a Born tensor is that of the atom at its site's listed position, with a row for each direction of the field.", "The listed frequencies are harmonic, at Γ and transverse, with each degenerate set given once. Stability away from Γ wasn't calculated.", "The remaining notes are on the crystal's structure and ground state.", "In our tests on compounds of Rh, Ir, Pd, Pt or Au with oxygen or a halogen, the gap in r²SCAN was typically 30 to 50% narrower than HSE06's, which may itself be too wide."], "structure": {"cell": {"a": 9.339, "c": 11.086}, "sites": [["Ca", "18e", 0.3682, 0, 0.25], ["Y", "6a", 0, 0, 0.25], ["Rh", "6b", 0, 0, 0], ["O", "36f", 0.0281, 0.1894, 0.3892]], "relaxed_in": "r²SCAN", "starting_structure": "a guess, made by putting other elements into a known structure and scaling its cell"}, "values": {"static_permittivity": 16.3, "electronic_permittivity": 4.55, "ionic_permittivity": 11.8, "refractive_index": 2.13, "principal_refractive_indices": [2.068, 2.068, 2.258], "birefringence": 0.189, "reflectance_below_the_gap": 0.131, "electronic_polarisability_Å3_per_formula_unit": 18.1, "static_permittivity_tensor": [[16.0, 0, 0], [0, 16.0, 0], [0, 0, 16.9]], "electronic_permittivity_tensor": [[4.28, 0, 0], [0, 4.28, 0], [0, 0, 5.1]], "born_charges_e": [{"site": "Ca", "mean": 2.61, "tensor": [[2.61, 0, 0], [0, 2.85, 0.37], [0, 0.24, 2.36]]}, {"site": "Y", "mean": 3.61, "tensor": [[2.38, 0, 0], [0, 2.38, 0], [0, 0, 6.07]]}, {"site": "Rh", "mean": 1.33, "tensor": [[1.28, -0.08, 0], [0.08, 1.28, 0], [0, 0, 1.43]]}, {"site": "O", "mean": -2.13, "tensor": [[-1.64, 0.41, -0.18], [0.33, -2.31, 0.4], [-0.25, 0.44, -2.43]]}], "infrared_active_frequencies_cm-1": [139, 151, 171, 175, 176, 216, 221, 251, 272, 293, 340, 382, 403, 423, 480, 509, 560], "permittivity_that_each_adds": [0.62, 0.38, 3.19, 0.02, 0.73, 2.82, 0.03, 0.02, 1.49, 0.03, 0.08, 0.02, 1.07, 0.11, 0.24, 0.62, 0.3], "other_optical_frequencies_cm-1": [106, 155, 163, 166, 167, 193, 203, 211, 215, 237, 252, 272, 281, 307, 329, 380, 386, 414, 486, 500, 550, 555, 577, 585, 611], "highest_polar_longitudinal_frequency_cm-1": 638}, "ground_state": {"method": "r²SCAN", "program": "dft", "energy_above_hull_meV_per_atom": 37, "magnetic_order": "none"}, "notes_on_the_results": {"notes": ["Of the 11.8 that the ions add to the mean permittivity, 3.19 comes from the vibration at 171 cm⁻¹ (kinetic energy 40% Ca, 28% Rh, 19% O and 14% Y), 2.82 from that at 216 cm⁻¹ (71% Ca, 16% Y and 11% O) and 1.49 from that at 272 cm⁻¹ (50% Y, 22% Rh and 22% O). The lowest vibration that adds 0.1 or more is at 139 cm⁻¹ (54% Rh and 37% O), and adds 0.62. The polar vibrations' mean frequency, weighted by what each adds and taken over inverse squares, is 206 cm⁻¹.", "The lowest optical vibration's kinetic energy is 60% Y, 20% O and 20% Ca, and the highest one's 100% O.", "The structure's symmetry forbids piezoelectricity."]}, "run_times": {"this_property": ["r²SCAN DFPT Γ-point phonons, permittivity and Born charges with their ground state (22 atoms, 54 k-points, further k-points of its own for the field's response): 73 s on 16 vCPUs (Intel Xeon)."]}}